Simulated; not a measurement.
{"material": "amorphous SiO₂/largely crystalline HfO₂ with an oxide layer of 75% Ba and 25% Ca", "family": "dipole layers between amorphous silica and largely crystalline hafnia", "design": {"dopant": "Ca", "codopant": "Ba", "share": 75}, "added_cations_1e14_per_cm2": {"Ba": 5.44, "Ca": 1.81}, "method": "Learned potentials made this structure. NEP89 quenched the two films, and PET-MAD relaxed them, and then, with every mass set to 25 u, melted the middle of the stack at 5000 K, held it at 3200 K for 4.5 ps, cooled it to 1400 K in 9 ps and then to 100 K, and relaxed it. r²SCAN at 500 eV (PAW, Γ point, dipole correction) then relaxed it for up to 12 steps, towards 0.12 eV/Å. Atoms tagged 0 stayed where the potentials put them, and those tagged 2 moved as one body. The undoped stacks' and crystalline oxides' values were calculated beforehand in the DFT code, with the same PAW files. A threshold shift is the vacuum step of a blank, which is the same stack with a layer of HfO₂, less this stack's.", "check_against_measurements": "This method missed its check: for six elements, differences between mean shifts were 0.32 V off, where 0.25 was allowed and predicting no change gives 0.44. That supports a large change's direction, and not its size. The other quantities are unchecked. No measured shift was compared for Ba. No measured shift was compared for Ca.", "limits": "There is no silicon channel, gate metal or fixed charge, and the layer was put at the interface by hand. The potentials have no explicit long-range electrostatics. PET-MAD's energies favour large dipoles more than r²SCAN's do, so it probably exaggerates differences between layers. The slab's free faces can set its gap. The melt's height is fixed by an assumed volume for each oxide, which the added thickness mostly repeats.", "note": "This is one small glass. Its step scatters from glass to glass by 0.6 to 1.2 V, depending on the layer, so only the mean of many is a prediction. A state's shares are as the DFT code divides it among the atoms, and another division would give other shares.", "zero_of_the_shifts": "The blank only adds HfO₂ to HfO₂, which should shift nothing, yet its vacuum step lies 0.26 ± 0.05 V from that of the stack with no layer, for an unknown cause. So the zero of these shifts is unsure by about that much, and those from the blank were mostly more negative than the measured ones.", "threshold_shift_of_all_cells_V": {"mean": -1.33, "standard_error": 0.085, "cells": 128, "mean_from_the_stack_with_no_layer": -1.065}, "r2SCAN": {"vacuum_step_hafnia_less_silica_eV": -0.538, "slab_gap_eV": 4.193, "highest_filled_state_shares": {"O": 0.95, "Si": 0.03, "Hf": 0.0, "Ca": 0.01, "Ba": 0.02}, "lowest_empty_state_shares": {"O": 0.65, "Si": 0.11, "Hf": 0.07, "Ca": 0.04, "Ba": 0.13}, "threshold_shift_V": -1.011, "largest_force_left_eV_per_angstrom": 0.376, "dopants": {"Ba": {"effective_coordination_number": 5.67, "oxygen_bond_angstrom": 2.718, "share_of_its_oxygens_on_Si": 0.56, "share_of_its_oxygens_on_Hf": 0.56}, "Ca": {"effective_coordination_number": 4.29, "oxygen_bond_angstrom": 2.302, "share_of_its_oxygens_on_Si": 0.33, "share_of_its_oxygens_on_Hf": 0.67}}, "Si_O_Si_bridges": 42, "oxygens_on_one_Si": 12, "O_O_bonds": 0}, "structure_from_the_learned_potentials": {"cell_angstrom": [10.5, 10.5, 30.0], "elements": "O O Si O O O O O O O Si O O O Si Si O O Si Si O O Si Si O O Si O Si Si O Si Si Si Si Si O Si Si O Si O Si O O O O O Si O O O O O O Si O O O O O O O Si O O Si O O O O O Hf O O Hf O O O O O Hf Hf Hf O Hf O O O O Hf O O O Hf O O Hf Hf O O O O O O O Hf O O O Hf Hf Hf O O O O O O O O Hf O O O Hf Hf Hf O Hf O Hf O O Hf O O O O Hf Hf Hf O O Ca O Ba Ba Ba O O O O Ba O O Ba O Ba Ca", "tags": "0101110100101101000010010111110001110000000001010000111101111101111110002112122122111122222122111122112112122111211221212211211212222112112212211111111111111111", "positions_angstrom": [[8.918, 8.432, 8.572], [3.217, 0.194, 12.477], [9.775, 1.052, 7.338], [7.388, 9.746, 10.247], [9.728, 8.843, 11.077], [5.437, 0.462, 11.33], [4.837, 8.443, 8.17], [10.046, 6.304, 15.164], [6.283, 1.078, 8.786], [0.777, 1.049, 6.751], [6.995, 7.276, 16.575], [5.702, 6.305, 5.742], [0.766, 0.543, 11.437], [4.872, 6.718, 10.139], [7.134, 6.383, 6.614], [1.588, 10.27, 12.65], [3.78, 4.45, 5.487], [2.109, 9.531, 5.626], [1.842, 8.138, 6.468], [5.511, 2.351, 8.14], [4.65, 8.445, 12.11], [2.535, 3.349, 7.44], [4.111, 5.93, 6.138], [8.494, 3.325, 10.558], [6.579, 3.515, 7.918], [1.57, 8.708, 12.771], [0.373, 1.503, 10.205], [8.592, 6.494, 13.008], [7.582, 6.08, 11.82], [8.515, 8.559, 10.145], [4.159, 5.885, 7.761], [8.142, 3.76, 7.64], [2.794, 3.078, 9.01], [1.66, 1.312, 15.346], [2.822, 4.44, 11.742], [8.683, 5.788, 14.508], [8.94, 2.442, 7.039], [2.239, 0.499, 6.324], [9.228, 8.556, 6.982], [8.087, 7.658, 6.212], [5.133, 6.892, 8.605], [8.111, 5.044, 6.614], [3.501, 2.99, 6.176], [4.367, 2.756, 9.209], [4.866, 2.257, 6.666], [9.969, 2.704, 10.92], [2.849, 6.98, 5.819], [3.363, 6.057, 12.055], [3.508, 9.333, 8.5], [3.264, 0.193, 7.606], [6.653, 6.576, 8.156], [2.259, 8.384, 8.036], [7.838, 7.086, 10.581], [8.662, 4.188, 14.403], [3.918, 3.465, 12.309], [4.213, 9.88, 11.487], [0.204, 7.961, 6.524], [2.562, 4.327, 10.073], [7.531, 2.006, 10.815], [6.051, 6.183, 12.352], [6.855, 8.788, 15.934], [1.02, 0.505, 13.992], [8.663, 4.085, 9.15], [6.7, 0.681, 10.297], [3.473, 9.665, 10.065], [7.95, 4.5, 11.517], [4.721, 6.853, 11.723], [1.759, 1.948, 9.516], [1.676, 0.147, 16.497], [9.102, 10.183, 6.729], [2.8, 1.732, 5.394], [9.939, 0.973, 8.958], [10.422, 8.019, 24.18], [3.181, 7.696, 19.191], [8.659, 2.61, 20.699], [6.921, 2.771, 24.182], [8.525, 0.955, 16.95], [1.674, 4.064, 24.554], [3.421, 1.296, 22.793], [8.737, 5.131, 20.97], [10.42, 9.27, 22.596], [3.421, 2.77, 24.18], [5.379, 1.013, 19.038], [10.308, 9.142, 20.491], [8.657, 10.431, 20.938], [8.742, 6.438, 19.372], [8.672, 1.625, 24.606], [3.421, 6.547, 22.794], [6.922, 6.546, 22.794], [8.67, 9.314, 24.554], [8.672, 5.434, 23.082], [6.935, 10.151, 18.949], [10.422, 6.548, 22.79], [1.67, 1.623, 24.604], [6.908, 0.282, 16.118], [5.542, 6.979, 17.296], [3.569, 0.002, 18.894], [10.439, 3.694, 20.378], [3.422, 8.02, 24.181], [5.171, 1.624, 24.606], [1.796, 2.69, 20.274], [1.644, 10.059, 20.89], [10.421, 1.297, 22.794], [4.932, 2.688, 20.144], [5.044, 7.97, 20.78], [5.172, 6.874, 24.606], [5.017, 6.525, 19.299], [6.92, 9.269, 22.598], [10.42, 4.021, 22.6], [3.11, 1.888, 15.016], [6.918, 8.922, 20.568], [8.681, 1.092, 19.147], [6.923, 8.019, 24.181], [10.166, 10.179, 18.816], [5.258, 0.779, 17.024], [5.167, 4.064, 24.555], [8.668, 4.066, 24.556], [1.666, 5.246, 20.899], [6.922, 1.297, 22.794], [5.216, 10.481, 20.927], [8.674, 6.873, 24.606], [5.171, 0.183, 23.081], [8.724, 7.906, 20.826], [5.214, 5.173, 20.876], [3.421, 4.02, 22.596], [3.336, 3.908, 20.507], [6.959, 3.726, 20.359], [1.67, 0.184, 23.079], [7.01, 2.28, 18.813], [5.171, 5.434, 23.082], [5.171, 9.314, 24.554], [8.67, 0.185, 23.081], [6.921, 4.019, 22.598], [3.442, 5.068, 18.839], [3.51, 9.28, 20.478], [1.669, 9.314, 24.552], [0.571, 2.496, 15.604], [10.183, 2.396, 18.772], [3.422, 9.268, 22.597], [10.422, 2.77, 24.182], [1.678, 6.263, 18.756], [1.67, 5.434, 23.082], [1.67, 6.874, 24.606], [7.315, 4.909, 18.839], [1.486, 1.048, 18.628], [6.871, 7.255, 19.485], [3.711, 8.971, 16.592], [8.806, 3.692, 16.938], [10.334, 8.591, 16.411], [1.825, 6.8, 16.909], [1.401, 4.52, 12.49], [8.372, 7.219, 17.464], [0.215, 7.571, 19.285], [9.231, 1.937, 13.603], [10.394, 5.053, 18.805], [6.816, 1.137, 14.394], [1.711, 4.768, 15.005], [7.321, 6.225, 15.359], [0.653, 6.897, 11.429], [4.725, 1.881, 13.516]]}, "structure_after_r2SCAN": {"cell_angstrom": [10.5, 10.5, 30.0], "elements": "O O Si O O O O O O O Si O O O Si Si O O Si Si O O Si Si O O Si O Si Si O Si Si Si Si Si O Si Si O Si O Si O O O O O Si O O O O O O Si O O O O O O O Si O O Si O O O O O Hf O O Hf O O O O O Hf Hf Hf O Hf O O O O Hf O O O Hf O O Hf Hf O O O O O O O Hf O O O Hf Hf Hf O O O O O O O O Hf O O O Hf Hf Hf O Hf O Hf O O Hf O O O O Hf Hf Hf O O Ca O Ba Ba Ba O O O O Ba O O Ba O Ba Ca", "tags": "0101110100101101000010010111110001110000000001010000111101111101111110002112122122111122222122111122112112122111211221212211211212222112112212211111111111111111", "positions_angstrom": [[8.918, 8.432, 8.572], [3.327, 0.258, 12.48], [9.775, 1.052, 7.338], [7.678, 9.901, 10.312], [9.962, 8.714, 10.982], [5.546, 0.423, 11.315], [4.837, 8.443, 8.17], [10.436, 6.702, 14.822], [6.283, 1.078, 8.786], [0.777, 1.049, 6.751], [7.546, 7.688, 16.678], [5.702, 6.305, 5.742], [0.814, 0.624, 11.522], [4.896, 6.689, 10.137], [7.134, 6.383, 6.614], [1.698, 10.613, 12.841], [3.78, 4.45, 5.487], [2.109, 9.531, 5.626], [1.842, 8.138, 6.468], [5.511, 2.351, 8.14], [4.654, 8.458, 12.073], [2.535, 3.349, 7.44], [4.111, 5.93, 6.138], [8.52, 3.377, 10.575], [6.579, 3.515, 7.918], [1.426, 9.173, 13.419], [0.385, 1.5, 10.218], [8.66, 6.646, 12.953], [7.63, 6.165, 11.821], [8.659, 8.57, 10.158], [4.159, 5.885, 7.761], [8.142, 3.76, 7.64], [2.794, 3.078, 9.01], [2.101, 1.848, 15.4], [2.896, 4.428, 11.732], [8.964, 6.142, 14.498], [8.94, 2.442, 7.039], [2.239, 0.499, 6.324], [9.228, 8.556, 6.982], [8.087, 7.658, 6.212], [5.133, 6.892, 8.605], [8.111, 5.044, 6.614], [3.501, 2.99, 6.176], [4.367, 2.756, 9.209], [4.866, 2.257, 6.666], [9.987, 2.721, 10.904], [2.849, 6.98, 5.819], [3.406, 6.081, 12.098], [3.508, 9.333, 8.5], [3.264, 0.193, 7.606], [6.653, 6.576, 8.156], [2.259, 8.384, 8.036], [7.786, 7.21, 10.603], [8.887, 4.551, 14.595], [4.129, 3.545, 12.167], [4.269, 9.919, 11.466], [0.204, 7.961, 6.524], [2.556, 4.31, 10.084], [7.501, 2.114, 10.799], [6.095, 6.212, 12.378], [7.523, 9.242, 16.146], [1.404, 1.215, 13.997], [8.663, 4.085, 9.15], [6.793, 0.722, 10.288], [3.494, 9.699, 10.062], [8.057, 4.585, 11.546], [4.767, 6.857, 11.718], [1.762, 1.935, 9.503], [2.203, 0.616, 16.464], [9.102, 10.183, 6.729], [2.8, 1.732, 5.394], [9.939, 0.973, 8.958], [10.979, 8.43, 24.279], [3.751, 8.107, 19.26], [9.205, 3.051, 20.79], [7.479, 3.182, 24.281], [8.98, 1.515, 16.988], [2.232, 4.476, 24.653], [3.979, 1.707, 22.892], [9.284, 5.567, 21.05], [10.978, 9.682, 22.695], [3.979, 3.181, 24.279], [5.909, 1.468, 19.136], [10.861, 9.595, 20.57], [9.206, 10.878, 21.022], [9.286, 6.904, 19.497], [9.229, 2.037, 24.706], [3.979, 6.958, 22.894], [7.48, 6.957, 22.893], [9.228, 9.725, 24.653], [9.23, 5.845, 23.181], [7.475, 10.652, 19.03], [10.98, 6.96, 22.89], [2.228, 2.034, 24.704], [7.394, 0.744, 16.189], [6.078, 7.392, 17.354], [4.108, 0.41, 18.996], [10.986, 4.125, 20.472], [3.979, 8.431, 24.281], [5.729, 2.035, 24.705], [2.353, 3.132, 20.314], [2.202, 10.466, 20.975], [10.979, 1.708, 22.893], [5.467, 3.113, 20.284], [5.642, 8.376, 20.851], [5.73, 7.285, 24.705], [5.674, 6.919, 19.394], [7.478, 9.68, 22.697], [10.978, 4.432, 22.699], [3.507, 2.541, 15.032], [7.478, 9.416, 20.652], [9.214, 1.547, 19.224], [7.48, 8.43, 24.28], [10.681, 10.612, 18.873], [5.756, 1.241, 17.122], [5.725, 4.476, 24.654], [9.226, 4.477, 24.655], [2.217, 5.67, 20.991], [7.479, 1.708, 22.894], [5.767, 10.898, 21.015], [9.232, 7.284, 24.706], [5.729, 0.595, 23.18], [9.27, 8.354, 20.927], [5.762, 5.602, 21.008], [3.979, 4.431, 22.696], [3.879, 4.348, 20.606], [7.467, 4.151, 20.5], [2.228, 0.595, 23.178], [7.534, 2.761, 18.931], [5.729, 5.845, 23.181], [5.728, 9.725, 24.654], [9.228, 0.596, 23.18], [7.479, 4.43, 22.698], [4.015, 5.506, 18.938], [4.071, 9.676, 20.577], [2.227, 9.726, 24.652], [1.036, 3.018, 15.79], [10.722, 2.838, 18.861], [3.979, 9.68, 22.696], [10.979, 3.181, 24.281], [2.234, 6.678, 18.853], [2.228, 5.846, 23.181], [2.228, 7.285, 24.706], [7.67, 5.441, 19.033], [2.009, 1.477, 18.671], [7.472, 7.873, 19.42], [4.197, 9.375, 16.836], [9.274, 4.199, 17.107], [10.866, 8.91, 16.272], [2.285, 7.156, 16.972], [1.553, 4.438, 12.614], [8.983, 7.4, 17.447], [0.788, 7.995, 19.42], [9.622, 2.457, 13.671], [10.927, 5.493, 18.911], [7.163, 1.509, 14.432], [2.374, 5.058, 15.076], [7.69, 6.727, 15.357], [0.754, 7.097, 12.203], [5.044, 2.113, 13.481]]}, "run_times": ["melt and quench of 2 cells with the learned potential PET-MAD, 64 runs (160 atoms): 2,040 to 4,809 s each on 4 vCPUs (AMD EPYC, Intel Xeon).", "r²SCAN relaxation, 128 runs (160 atoms): 93 to 1,182 s each on 16 vCPUs (AMD EPYC, Intel Xeon).", "HSE06 single point, 4 runs (160 atoms): 399 to 710 s each on 16 vCPUs (AMD EPYC, Intel Xeon)."]}